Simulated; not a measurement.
{"formula": "Sr3Fe2MoO9", "space_group": "P-3m1", "property": "band gap and magnetic moments under pressure", "method": {"name": "r²SCAN+U (U = 2.5 eV on Fe and 2.7 eV on Mo), from cells of slightly less and more volume with the shape and atoms relaxed, at 0 K", "program": "dft", "known_error": "In our tests of r²SCAN on nine mostly stiff crystals without moments, the gap's dE/d ln V was on average 1.0 eV from the measured one and its dE/dP 7 meV per GPa, though a soft crystal's error per GPa can be many times that, and those tests say nothing of a magnet's slopes."}, "notes": ["The remaining notes are on the crystal's structure and ground state.", "In our tests on oxides, the gap in r²SCAN with a U missed measured ones by 0.5 eV on average, and was about as often too wide as too narrow.", "r²SCAN+U can choose the wrong magnetic order, or give one to a crystal that really has none."], "structure": {"cell": {"a": 5.572, "c": 6.854}, "sites": [["Sr", "1a", 0, 0, 0], ["Sr", "2d", "1/3", "2/3", 0.3196], ["Fe", "2d", "1/3", "2/3", 0.8472], ["Mo", "1b", 0, 0, 0.5], ["O", "3e", 0.5, 0, 0], ["O", "6i", 0.1621, 0.8379, 0.6599]], "relaxed_in": "r²SCAN+U (U = 2.5 eV on Fe and 2.7 eV on Mo)", "starting_structure": "a calculated one from the Alexandria database"}, "values": {"gap_slope_with_pressure_meV_per_GPa": -19.3, "gap_slope_with_log_volume_eV": 3.09, "least_direct_gap_slope_with_log_volume_eV": 3.08, "log_moment_slope_with_log_volume": 0.06, "hydrostatic_bulk_modulus_GPa": 160}, "ground_state": {"method": "r²SCAN+U", "program": "dft", "energy_above_hull_meV_per_atom": 0, "band_gap_eV": 2.13, "magnetic_order": "antiferromagnetic"}, "notes_on_the_results": {"notes": ["With 2% less and more volume (steps of 0.02 in ln V), and the shape and atoms relaxed, in the same magnetic order, the pressure changes by +3.36 and −3.05 GPa, which is a bulk modulus of 160 GPa. Each 1% of volume changes a by 0.34% and c by 0.33%.", "The r²SCAN+U gap changes by −65 meV when squeezed and by +59 meV when stretched, so dE/d ln V is 3.09 eV and dE/dP is −19.3 meV per GPa.", "The least direct gap changes by −64 meV when squeezed and by +59 meV when stretched, so its dE/d ln V is 3.08 eV and its dE/dP is −19.2 meV per GPa.", "The integral of the spin density's size, which is 0.60 μB per atom, changes by −0.13% when squeezed and by +0.11% when stretched, so d ln m/d ln V is 0.06."]}, "run_times": {"this_property": ["r²SCAN+U relaxation in a fixed cell, 5 runs (15 atoms, 288 k-points, spin-polarised): from 14 s (2 steps) to 36 s (5 steps) on 16 vCPUs (AMD EPYC), summing to 2.0 min.", "r²SCAN+U single point with band energies, 3 runs (15 atoms, 288 k-points, spin-polarised): from 14 s (bands at 44 k-points) to 19 s (bands at 50 k-points) on 16 vCPUs (AMD EPYC), summing to 50 s.", "Together these used 45 vCPU-minutes."]}}